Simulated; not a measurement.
{"formula": "CeEuCr2O6", "space_group": "Imm2", "property": "magnetic ground state among collinear orders", "method": {"name": "r²SCAN+U (U = 1 eV on Ce and 1 eV on Cr)", "program": "dft", "known_error": "On oxides and halides with a U in our tests, it told rightly whether a magnet has a net moment or is an antiferromagnet in 158 of 184, missed measured ordered moments by 0.3 μB on average, and gave an order to 10 of 11 that really have none."}, "notes": ["The moments are spins alone, and a site's is that within a sphere whose radius is about 0.4 of its atom's shortest bond.", "The polarisation is averaged over about 0.1 eV.", "r²SCAN can make the volume of a compound of divalent Eu 5% too small. It also binds trivalent Eu too weakly, by about 0.6 eV for each Eu atom beyond its usual error, in our test against measurement."], "caution": "Some of these results are doubtful; see the notes after them.", "values": {"magnetic_order": "ferrimagnetic", "kind_of_order_is_decided_in_this_method": false, "net_moment_μB_per_formula_unit": 7.0, "magnetisation_T": 0.72, "site_moments_μB": {"Ce": 0.63, "Eu": 6.23, "Cr": [2.34, -2.34]}, "spin_polarisation_at_fermi_level_percent": 100, "whole_band_gap_of_the_insulating_spin_eV": 2.47, "list_of_orders": [{"order": "the ground state's order (spins opposed in all of the Cr–Cr pairs at 3.84 Å, all at 3.86 Å, none of the Ce–Eu pairs at 3.77 Å and half of the Cr–Eu pairs at 3.30 Å)", "energy_meV_per_magnetic_atom": -34}, {"order": "spins opposed in all of the Cr–Cr pairs at 3.84 Å, all at 3.86 Å, all of the Ce–Eu pairs at 3.77 Å and half of the Cr–Eu pairs at 3.30 Å", "energy_meV_per_magnetic_atom": -31}, {"order": "spins opposed in all of the Cr–Cr pairs at 3.84 Å, 3/5 at 3.86 Å, half of the Ce–Eu pairs at 3.77 Å and half of the Cr–Eu pairs at 3.30 Å", "energy_meV_per_magnetic_atom": -18.7}, {"order": "Ce and Eu opposed to Cr (spins opposed in none of the Cr–Cr pairs at 3.84 Å, none at 3.86 Å, none of the Ce–Eu pairs at 3.77 Å and all of the Cr–Eu pairs at 3.30 Å)", "energy_meV_per_magnetic_atom": -0.9}, {"order": "Ce opposed to Eu and Cr (spins opposed in none of the Cr–Cr pairs at 3.84 Å, none at 3.86 Å, all of the Ce–Eu pairs at 3.77 Å and none of the Cr–Eu pairs at 3.30 Å)", "energy_meV_per_magnetic_atom": 0}, {"order": "Ce and Cr opposed to Eu (spins opposed in none of the Cr–Cr pairs at 3.84 Å, none at 3.86 Å, all of the Ce–Eu pairs at 3.77 Å and all of the Cr–Eu pairs at 3.30 Å)", "energy_meV_per_magnetic_atom": 1.0}, {"order": "Ce opposed to Eu and Cr (spins opposed in none of the Cr–Cr pairs at 3.84 Å, none at 3.86 Å, all of the Ce–Eu pairs at 3.77 Å and none of the Cr–Eu pairs at 3.30 Å) with another filling of the orbitals", "energy_meV_per_magnetic_atom": 5.7}]}, "structure": {"cell": {"a": 5.406, "b": 7.678, "c": 5.493}, "sites": [["Ce", "2a", 0, 0, 0], ["Eu", "2b", 0, 0.5, 0.0221], ["Cr", "4d", 0, 0.2507, 0.5109], ["O", "2a", 0, 0, 0.4178], ["O", "2b", 0, 0.5, 0.5951], ["O", "8e", 0.2476, 0.2004, 0.763]], "relaxed_in": "r²SCAN+U (U = 1 eV on Ce and 1 eV on Cr)", "starting_structure": "a calculated one, made by putting other elements into a structure from the Materials Project or the Crystallography Open Database and relaxing it with the learned potential PET-OMat"}, "ground_state": {"method": "r²SCAN+U", "program": "dft", "energy_above_hull_meV_per_atom": 7}, "notes_on_the_results": {"notes": ["By their coarse meshes of k-points, the list's energies can be several meV off.", "Its Eu has a moment of about 6 μB, which marks it as trivalent, or nearly so. The real trivalent ion has no moment in its ground state, since its orbital moment, which is left out here, cancels its spin. r²SCAN+U also puts its one empty majority-spin 4f level at or just above the Fermi level, which closes any real gap or makes it far too narrow.", "The magnetic order is undecided, since the lowest states are too close to rank with confidence. One of them has a net moment of 5.7 μB per formula unit, and the values are for another. Cr spins are opposed in all of the Cr–Cr pairs at 3.83 Å and in all at 3.85 Å. The pairs of Cr spins that O bridges at over 140° are Cr–O–Cr at 3.83 Å (153°) and 3.85 Å (150 to 158°), all opposed.", "This is the lowest state found from 17 collinear starts. The list's distances and energies, per Ce or Eu or Cr atom, are from rougher runs with fewer k-points, on the structure relaxed from parallel spins. With the two compared states relaxed and with the full k-points, this state lies 28 meV per Ce or Eu or Cr atom below the state that parallel spins led to. Some spins of a parallel start turned over by themselves, so there is no relaxed parallel state to compare with. The list leaves out further states, from −17.4 up.", "The electrons with a U may settle in several states, and this is the lowest that a search found in this cell. The moment on Ce is the spin alone, without the orbital moment, which opposes the spin and is usually larger. A run that starts from free atoms' orbitals, with high parallel spins, ends instead in another metallic state. That lies 5 meV per atom above the lowest state that a search of the orbitals finds, with both on a starting guess that a learned potential had relaxed and DFT hadn't.", "It is a half-metal, with its gap in the minority spin. r²SCAN puts europium's filled 4f states too high, which often closes a gap, and then makes its magnetic order and spin polarisation unreliable. In that functional the crystal's electrons nearly fill whole bands, so the real one may well be a semiconductor."]}}